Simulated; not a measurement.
{"title": "A matched pair for the selective deposition of HfO₂: HfCp(NMe₂)₃, with BuPO₃H₂ as the inhibitor, on Ru(0001) and on HfO₂", "precursor": "HfCp(NMe₂)₃ [(cyclopentadienyl)tris(dimethylamido)hafnium]", "inhibitor": "BuPO₃H₂ [butylphosphonic acid]", "co-reactant": "H₂O [water]", "series": ["Selective deposition: each precursor, after BuPO₃H₂ [butylphosphonic acid], on two surfaces. The first is bare Ru(0001), and the second is amorphous HfO₂ with 6.7 OH per nm²", "Selective deposition: HfCp(NMe₂)₃ [(cyclopentadienyl)tris(dimethylamido)hafnium], after each inhibitor, on two surfaces. The first is bare Ru(0001), and the second is amorphous HfO₂ with 6.7 OH per nm²"], "method": "Plane-wave PAW DFT, on periodic slabs. Learned potentials quenched any glass and proposed the poses and paths, and r²SCAN+rVV10 refined the lowest, so it gives the structures, bond lengths and charges. The other functionals' energies are single points on those structures, with hybrids only where the slab has a gap. A lower pose or path may exist, and only a few sorts of first reaction were searched. On a layer those were up to three sorts at what is left of the surface, and one attack on the inhibitor.", "known_errors": "Such calculations failed our test of whether they predict a measured selectivity. A kinetic rule, which we fixed beforehand, turned their energies into a call of growth on one surface, on the other, or with no selectivity. It was right for 22 of 50 published cases (44%), where always saying “no selectivity” is right for 25. Of the 25 selective cases it got 6 and had 3 backwards, and it called 9 of the other 25 selective. Where all the functionals agreed it was right for 19 of 38. On 24 further cases it got 11, as does that same guess. This tests the slabs, the energies and that rule together, and says nothing of any one energy's accuracy. The simpler comparisons of rates that are given here weren't tested themselves, and neither they nor the methods' agreement should be read as a forecast of whether or where a film grows. Each surface is one small, ideal patch, which is taken to stay as it is. A rate is that of the most reactive site that was found, however scarce, so a face with few such sites can seem as reactive as one with many. Steps, grain boundaries, dirt, later reactions, the precursor's decomposition in the gas and the growth of nuclei are left out, so a ratio of first steps' rates isn't a film's selectivity. This method's transition states missed our check against measurements: r²SCAN+rVV10 put 18 of 19, mostly of small molecules on silicon and metals, lower against the gas than experiments do, and was off by 0.38 eV on average (76% of their mean size, or 3.7 decades in a rate at 250 °C), and rev-vdW-DF2 by 0.30 eV (59%). A second check judged r²SCAN+rVV10's mean errors by pass marks that we fixed beforehand. Its measurements are mostly of small molecules, and its desorptions mostly of weakly bound ones, near 200 K. The 55 free-energy barriers to desorption from metals were 22% off, mostly too high, which passes, but is no better than guessing one value for all (rev-vdW-DF2 was 30% off, mostly too low, and misses). Without Au and Ag r²SCAN+rVV10's error is 32%, which would miss. The 31 on bare oxides and graphite were 18% off, which passes (rev-vdW-DF2 was 29% off, and misses). The 20 prefactors of desorption were 1.5 decades off, mostly too high, which only just passes, but is no better than guessing one value for all. The 16 free-energy barriers to a first reaction on metals were 26% off, mostly too low, which misses (rev-vdW-DF2 was 26% off, mostly too low, and misses). The 14 free-energy barriers to a layer's decomposition on metals were 51% off, mostly too high, which misses, and is no better than guessing one value for all (rev-vdW-DF2 was 50% off, and misses). The worst was four times too high, in a perfect layer that left its fragments no free site, and 3 more layers gave no value. The 10 chances that a precursor reacts at a collision were 4.2 decades off, too high in 8, which misses, and is no better than guessing one value for all (rev-vdW-DF2 was 4.0 decades off, too high in 8, and misses). About half of those references are our estimates from the dose that saturates a face, whereas the calculation is for its best site. The 12 chances that H₂ or CH₄ reacts at a collision with a metal were 1.6 decades off, too high in 12, which passes (rev-vdW-DF2 was 1.0 decades off, too high in 10, and passes). The 43 full layers' densities were 27% off, which misses. On metals the outcome was right for 42 of 43 molecules that react on heating, and 18 of 27 that leave whole, which misses. Another 5 of its slowest cases hadn't ended. No rate was checked for a precursor of Mo, Ru or Hf, on a native oxide, or for any precursor on a layer.", "definitions": "Energies are electronic ones, in eV, with no zero-point term. A binding energy, a top and a reaction energy count from the surface and the molecule apart, and are negative where they lie lower. A reaction's top is its highest saddle, or what stands in for one, and its products may lie higher still. Its barrier is that top above the whole molecule's bound state, as it's given. No barrier was searched between that state and the gas or a path's start, so the desorption barrier is taken as the binding's size. A reaction's values are those of the site where its path was followed, and its product may lie lower at another. A table of the fastest reaction's rates takes each method's own fastest at each temperature. But on a layer each reaction's way in from the gas was followed too, and gives the top where it's the harder step. A layer's loss counts from the intact layer, with any co-reactant apart. It's that of one of the better-held molecules, so a weaker one may go sooner, and the last ones later. A method that has no value for it is given r²SCAN+rVV10's in the fates. Those and the uptakes are a freshly dosed layer's, before any co-reactant. A star marks what is bound to the surface, and ·H a molecule or ligand that has taken up a hydrogen.", "rates": {"about": "Rates are by transition-state theory, from each named method's energies on r²SCAN+rVV10's structures, with a value for each temperature. The spread is the range of the methods' logarithms. rev-vdW-DF2 and optB88-vdW are close kin, so their agreement shows little. Gases are ideal, with their translation, rigid rotation, symmetry number and spin. Calculated vibrations are r²SCAN+rVV10's harmonic ones, of the whole molecule and of the surface's light atoms that it engages. A small imaginary one counts as real, and any under 50 cm⁻¹ is raised to that. Estimated vibrations come from a rule of ours, which turns a gas's rigid motions into soft vibrations and is fitted to calculated ones, so their prefactors are only typical ones. On 919 calculated states, most of them outside that fit, it misses the free energy's thermal part by 12% on average (about 13-fold in a rate at 280 °C), and by far more with bulky ligands, so it's shifted to match a like calculated state where there is one. For a bulky precursor that is bonded or reacting on an insulator's layer, that shift instead comes from fits of ours to how tightly its structure is held, made on about 4,000 calculated states. With each face left out in turn, they miss those states' thermal part by 5% on average (about threefold in a rate at 250 °C). They're less sure in the most crowded states, and at a top that is no saddle. On a conductor's layer the same fits are used, and are less sure, since they were made on insulators. They're corrected there by half of their mean miss on the clean face, for that precursor or else for others. Every site is taken to cover 0.2 nm², to match the calculated one, to ignore its neighbours and to trap each molecule that strikes it while it's empty. Desorption follows from that by detailed balance. “At once” marks a constant over kT/h, about 10¹³ s⁻¹, where this theory fails and no spread is given. A reaction's rate is how fast an unreacted site is converted for good, if that were its only reaction. A product can fall back until its by-product leaves, or until a further step uses it up, which is assumed to take a second. Only the time that a site spends unreacted is counted, so a rate can exceed that step's. A reaction with no barrier, whose product lies below the bound molecule, is taken straight from the gas, with no wait as that molecule, so its rate is an upper limit. A layer's group that leaves as a molecule counts as lost only once it's in the gas. An H atom that splits off an arriving molecule on a metal is assumed not to return. The rate includes the wait for a molecule, so it can't exceed the collisions, and methods that all reach that limit may still differ on the barrier. Tunnelling, other conformers and a weakly bound molecule's free gliding are left out, so the spread isn't the whole error. These are single steps on an ideal face, and not rates of growth.", "celsius": [150, 250, 350], "pressures_Pa": {"precursor": 10, "inhibitor": 100, "co-reactant": 100}}, "surfaces": {"Ru(0001)": {"is": "bare Ru(0001)", "work_function_eV": {"r²SCAN+rVV10": 5.15}}, "HfO₂": {"is": "amorphous HfO₂ with 6.7 OH per nm²", "note": "This is one patch of 1.2 nm² of one glass, whose sites differ from each other and from other patches'.", "slab's_band_edges_from_the_vacuum_eV": {"r²SCAN+rVV10": {"highest_filled": -5.69, "lowest_empty": -1.4}, "HSE06-D3(BJ)": {"highest_filled": -6.39, "lowest_empty": -1.07}}}}, "precursor_on_the_clean_surfaces": {"HfO₂": {"cell": "1.19 nm², 105 atoms before the gas, 1×1 k-points and 540 eV", "doubts": ["Some of these results are doubtful; see the notes after them."], "whole_molecule": {"held_by": "1 bond between its Hf and the face's O, 1 bond between its N and the face's Hf and 1 hydrogen bond between its N and the face's H", "shortest_distances_Å": {"its Hf to the face's O": 2.12, "its N to the face's Hf": 2.43, "its N to the face's H": 1.7}, "its_most_stretched_bond": "Hf–N, by 14%", "bader_charge_of_the_bound_molecule_e": 0.07, "binding_energy_eV": {"r²SCAN+rVV10": -1.75, "rev-vdW-DF2": -1.42, "optB88-vdW": -1.76, "HSE06-D3(BJ)": -1.78, "ωB97M-V": -1.88, "spread": "0.46 eV (26%)"}, "vibrations": "calculated"}, "fastest_reaction_by_r²SCAN+rVV10_at_250_C": {"equation": "O–H* + HfCp(NMe₂)₃ → O–Hf(C₅H₅)(NMe₂)₂* + HNMe₂", "doubts": ["Some of these results are doubtful; see the notes after them."], "sort": "exchange of its NMe₂ with the face's O–H", "lengths_at_its_top_Å": {"O–H, parting": 1.12, "H–N, forming": 1.45, "Hf–O, forming": 2.11}, "reaction_energy_with_the_by_product_in_the_gas_eV": {"rev-vdW-DF2": -1.4, "optB88-vdW": -1.63, "HSE06-D3(BJ)": -1.87, "ωB97M-V": -1.83}, "the_same_with_the_product_settled_to_a_lower_form_which_the_rates_do_not_use_eV": {"r²SCAN+rVV10": -1.89, "rev-vdW-DF2": -1.62, "optB88-vdW": -1.85, "HSE06-D3(BJ)": -2.09, "ωB97M-V": -2.02, "spread": "0.47 eV (25%)"}, "desorption_barrier_of_the_by_product_eV": {"r²SCAN+rVV10": 0.79, "rev-vdW-DF2": 0.63, "optB88-vdW": 0.79, "HSE06-D3(BJ)": 0.6, "ωB97M-V": 0.87, "spread": "0.27 eV (34%)"}, "vibrations": "calculated", "log10_prefactor_per_second_at_250_C": 12.5, "notes_on_the_results": {"doubts": ["Another proposed path, which might be lower, came to nothing in DFT."]}}, "other_reactions": [{"equation": "HfCp(NMe₂)₃ → Hf(C₅H₅)(NMe₂)₂* + NMe₂*", "doubts": ["Some of these results are doubtful; see the notes after them."], "notes_on_the_results": {"doubts": ["No barrier was found.", "At 250 °C its product mostly falls back.", "On its path the molecule comes near its periodic image, so the values include that contact.", "Its reaction energy is that of a lower form of the product, to which no way was calculated."]}}, {"equation": "O–H* + HfCp(NMe₂)₃ → O–Hf(NMe₂)₃* + CpH", "doubts": ["Some of these results are doubtful; see the notes after them."], "r²SCAN+rVV10": {"reaction_energy_with_the_by_product_in_the_gas_eV": -0.36, "the_same_with_the_product_settled_to_a_lower_form_which_the_rates_do_not_use_eV": -1.19}, "notes_on_the_results": {"doubts": ["On its path the molecule comes near its periodic image, so the values include that contact."]}}], "notes_on_the_results": {"doubts": ["The face has rearranged under the bound molecule, in that 1 of its Hf–O bonds parted. The binding includes that, and no barrier to it was searched for."]}}}, "inhibitor_on_the_clean_surfaces": {"Ru(0001)": {"cell": "1.01 nm², 64 atoms before the gas, 3×3 k-points and 540 eV", "whole_molecule": {"held_by": "1 bond between its O and the face's Ru", "shortest_distances_Å": {"its O to the face's Ru": 2.14}, "bader_charge_of_the_bound_molecule_e": -0.06, "binding_energy_eV": {"r²SCAN+rVV10": -1.78, "rev-vdW-DF2": -1.46, "optB88-vdW": -1.57, "spread": "0.32 eV (18%)"}, "vibrations": "calculated", "desorption": {"log10_prefactor_per_second_at_250_C": 18.9, "log10_rate_constant_per_second": {"r²SCAN+rVV10": [-2.1, 2.0, 4.7], "rev-vdW-DF2": [1.8, 5.1, 7.3], "optB88-vdW": [0.4, 4.0, 6.4], "spread": [3.9, 3.1, 2.6]}}}, "fastest_reaction_by_r²SCAN+rVV10_at_250_C": {"equation": "BuPO₃H₂ → O₂P(OH)Bu* + H*, by O–H scission", "sort": "scission of its O–H bond", "lengths_at_its_top_Å": {"O–H, parting": 1.25}, "bader_charge_of_the_gas's_atoms_at_its_end_e": -0.94, "vibrations": "calculated", "log10_prefactor_per_second_at_250_C": 12.6}, "other_reactions": [{"equation": "BuPO₃H₂ → C₄H₁₀O₃P* + H*, by C–H scission", "doubts": ["Some of these results are doubtful; see the notes after them."], "notes_on_the_results": {"doubts": ["On its path the molecule comes near its periodic image, so the values include that contact.", "Its reaction energy is that of a lower form of the product, to which no way was calculated."]}}]}, "HfO₂": {"cell": "1.19 nm², 105 atoms before the gas, 1×1 k-points and 540 eV", "whole_molecule": {"held_by": "1 bond between its O and the face's Hf and 2 hydrogen bonds between its H and the face's O", "shortest_distances_Å": {"its O to the face's Hf": 2.17, "its H to the face's O": 1.44}, "its_most_stretched_bond": "O–H, by 10%", "bader_charge_of_the_bound_molecule_e": -0.06, "binding_energy_eV": {"r²SCAN+rVV10": -2.2, "rev-vdW-DF2": -1.91, "optB88-vdW": -2.15, "HSE06-D3(BJ)": -2.32, "ωB97M-V": -2.15, "spread": "0.41 eV (19%)"}, "vibrations": "calculated", "desorption": {"log10_prefactor_per_second_at_250_C": 20.8, "log10_rate_constant_per_second": {"r²SCAN+rVV10": [-5.4, -0.3, 3.0], "rev-vdW-DF2": [-1.9, 2.5, 5.4], "optB88-vdW": [-4.8, 0.1, 3.4], "HSE06-D3(BJ)": [-6.8, -1.5, 2.1], "ωB97M-V": [-4.7, 0.2, 3.5], "spread": [4.9, 4.0, 3.3]}}}, "fastest_reaction_by_r²SCAN+rVV10_at_250_C": {"equation": "OH* + BuPO₃H₂ → O₂P(OH)Bu* + H₂O", "doubts": ["Some of these results are doubtful; see the notes after them."], "sort": "condensation of its O–H with the face's O–H group", "lengths_at_its_top_Å": {"O–H, parting": 1.61, "H–O, forming": 0.99, "Hf–O, forming": 2.83}, "vibrations": "calculated and estimated", "log10_prefactor_per_second_at_250_C": 12.7, "notes_on_the_results": {"doubts": ["Another proposed path, which might be lower, came to nothing in DFT.", "One of its bonds parts where no saddle was located, so its saddle is that of another stage."]}}, "other_reactions": [{"equation": "BuPO₃H₂ → PC₄H₁₀O₃* + H*", "notes_on_the_results": {"doubts": ["No barrier was found."]}}, {"equation": "BuPO₃H₂ → O₂P(OH)Bu* + H*, by O–H scission", "doubts": ["Some of these results are doubtful; see the notes after them."], "notes_on_the_results": {"doubts": ["At 250 °C its product mostly falls back.", "Another proposed path, which might be lower, came to nothing in DFT."]}}]}}, "inhibitor_layers": {"Ru(0001)": {"form": "a layer of PC₄H₁₀O₃ from BuPO₃H₂, held by O–Ru bonds (BuPO₃H₂ → PC₄H₁₀O₃* + ½ H₂)", "molecules_in_the_cell": 9, "molecules_per_nm2": 5.7, "height_Å": 8.9, "bonds_to_the_face": {"O–Ru": {"for_each_molecule": 2.3, "mean_Å": 2.16}}, "share_of_the_face_hidden_from_above": 1.0, "widest_opening_from_above_Å": 0.0, "widest_opening_with_one_missing_Å": 2.2, "energy_of_adding_the_first_eV": {"r²SCAN+rVV10": -2.27, "rev-vdW-DF2": -1.89, "optB88-vdW": -2.03, "spread": "0.38 eV (17%)"}, "loss_by_heat": {"equation": "2 PC₄H₁₀O₃* → P₂C₈H₁₈O₅* + H₂O*", "doubts": ["An acid's layer on a metal may also decompose by C–H scission, which wasn't searched, and so may go far sooner than this.", "Some of these results are doubtful; see the notes after them."], "vibrations": "calculated and estimated", "notes_on_the_results": {"doubts": ["By r²SCAN+rVV10 at 250 °C its product mostly falls back, so its rate of crossing is an upper limit on its decomposing by this path.", "Bonds other than its own changed too, and the energies include that.", "In 2 PC₄H₁₀O₃* → P₂C₈H₁₈O₅* + H₂O* nothing was followed to the gas. Its products lie where the path ended, which may be far above their lowest places. So the molecule may decompose nearly as fast as it crosses that top."]}}, "loss_by_H₂O": {"equation": "C₄H₁₀O₃P* + H₂O → BuPO₃H₂ + OH* (one of its paths)", "doubts": ["Some of these results are doubtful; see the notes after them."], "note": "In r²SCAN+rVV10 its top is crossed far faster than this, and the rate is set by the escape of what leaves.", "vibrations": "calculated", "notes_on_the_results": {"doubts": ["This is of H₂O's binding. The face has rearranged under the bound molecule, in that 1 of its Ru–O bonds parted. The binding includes that, and no barrier to it was searched for."]}}}, "HfO₂": {"form": "a layer of PC₄H₁₀O₃ from BuPO₃H₂, held by O–Hf bonds, in place of some of the face's OH (BuPO₃H₂ + OH* → PC₄H₁₀O₃* + H₂O)", "doubts": ["Some of these results are doubtful; see the notes after them."], "molecules_in_the_cell": 4, "molecules_per_nm2": 3.3, "height_Å": 5.4, "bonds_to_the_face": {"O–Hf": {"for_each_molecule": 2.0, "mean_Å": 2.19}}, "hydrogen_bonds": {"the face's O–H to its O": {"for_each_molecule": 0.5, "mean_Å": 2.08}, "its O–H to the face's O": {"for_each_molecule": 0.5, "mean_Å": 1.73}}, "share_of_the_face_hidden_from_above": 0.93, "widest_opening_from_above_Å": 1.6, "widest_opening_with_one_missing_Å": 3.3, "face's_protons_left_in_the_cell": {"O–H": 4}, "energy_of_adding_the_first_eV": {"r²SCAN+rVV10": -2.15, "rev-vdW-DF2": -1.81, "optB88-vdW": -2.03, "HSE06-D3(BJ)": -2.25, "ωB97M-V": -2.28, "spread": "0.47 eV (22%)"}, "loss_by_heat": {"equation": "C₄H₁₀O₃P* + H* → BuPO₃H₂", "doubts": ["Some of these results are doubtful; see the notes after them."], "note": "In r²SCAN+rVV10 its top is crossed far faster than this, and the rate is set by the escape of what leaves.", "reaction_energy_with_the_by_product_in_the_gas_eV": {"r²SCAN+rVV10": 4.0, "rev-vdW-DF2": 3.52, "optB88-vdW": 3.91, "HSE06-D3(BJ)": 4.0, "ωB97M-V": 4.18, "spread": "0.66 eV (16%)"}, "vibrations": "calculated and estimated", "notes_on_the_results": {"doubts": ["Its top has no imaginary vibration among the atoms that were moved, so it's very flat, or needs more of the face to move.", "The layer is crowded, in that its weakest molecule gains up to 0.8 eV less than a lone one in r²SCAN+rVV10. Any one molecule's loss can relieve that, so a fast loss may only thin the layer."]}}, "loss_by_H₂O": {"equation": "C₄H₁₀O₃P* + H₂O → BuPO₃H₂ + OH*", "doubts": ["Some of these results are doubtful; see the notes after them."], "note": "In r²SCAN+rVV10 its top is crossed far faster than this, and the rate is set by the escape of what leaves.", "vibrations": "calculated", "notes_on_the_results": {"doubts": ["Its saddle is very loose, or another motion's.", "This is of H₂O's binding. The face has rearranged under the bound molecule, in that 1 of its Hf–O bonds parted. The binding includes that, and no barrier to it was searched for.", "The layer is crowded, in that its weakest molecule gains up to 0.8 eV less than a lone one in r²SCAN+rVV10. Any one molecule's loss can relieve that, so a fast loss may only thin the layer."]}}, "notes_on_the_results": {"doubts": ["A proton moved as the first molecule relaxed, so that its energy is that of PC₄H₉O₃, and not quite its equation's.", "Its first molecule's energy is -2.15 eV in r²SCAN+rVV10, where the separate calculation of its reactions on the clean face gave -1.65, at another site or in another pose or cell."]}}}, "precursor_on_a_full_layer": {"Ru(0001)": {"cell": "1.57 nm², with 262 atoms in the slab and its layer, 2×2 k-points and a cutoff of 540 eV", "whole_molecule": {"held_by": "no bond or hydrogen bond, going by distances", "shortest_distances_Å": {"its H to an inhibitor's H": 2.28}, "height_of_its_Hf_above_the_undisturbed_layer's_highest_heavy_atom_Å": 2.9, "bader_charge_of_the_bound_molecule_e": 0.01, "binding_energy_eV": {"r²SCAN+rVV10": -0.64, "rev-vdW-DF2": -0.57, "optB88-vdW": -0.87, "spread": "0.30 eV (47%)"}, "vibrations": "estimated", "desorption": {"log10_prefactor_per_second_at_250_C": 19.1, "log10_rate_constant_per_second": {"r²SCAN+rVV10": [11.5, 13.0, "at once"], "rev-vdW-DF2": [12.4, "at once", "at once"], "optB88-vdW": [8.7, 10.7, 12.1], "spread": [3.7, null, null]}}}, "notes_on_the_results": {"doubts": ["The search met a form of the layer that lies 0.36 eV below the one that it was given, and its energies count from that."]}}, "HfO₂": {"cell": "1.19 nm², with 169 atoms in the slab and its layer, 1×1 k-points and a cutoff of 540 eV", "not_searched": ["The clean face's reaction O–H* + HfCp(NMe₂)₃ → O–Hf(NMe₂)₃* + CpH wasn't searched here.", "The clean face's reaction HfCp(NMe₂)₃ → Hf(C₅H₅)(NMe₂)₂* + NMe₂* wasn't searched here."], "whole_molecule": {"held_by": "no bond or hydrogen bond, going by distances", "height_of_its_Hf_above_the_undisturbed_layer's_highest_heavy_atom_Å": 2.3, "bader_charge_of_the_bound_molecule_e": 0.02, "binding_energy_eV": {"r²SCAN+rVV10": -0.85, "rev-vdW-DF2": -0.78, "optB88-vdW": -1.14, "HSE06-D3(BJ)": -0.9, "ωB97M-V": -0.98, "spread": "0.36 eV (42%)"}, "vibrations": "estimated", "desorption": {"log10_prefactor_per_second_at_250_C": 19.1, "log10_rate_constant_per_second": {"r²SCAN+rVV10": [10.3, 12.0, "at once"], "rev-vdW-DF2": [11.1, 12.6, "at once"], "optB88-vdW": [6.9, 9.2, 10.8], "HSE06-D3(BJ)": [9.8, 11.6, 12.8], "ωB97M-V": [8.8, 10.8, 12.1], "spread": [4.2, 3.4, null]}}}}}, "precursor_on_a_layer_with_one_molecule_missing": {"Ru(0001)": {"cell": "1.57 nm², with 244 atoms in the slab and its layer, 2×2 k-points and a cutoff of 540 eV", "whole_molecule": {"held_by": "no bond or hydrogen bond, going by distances", "shortest_distances_Å": {"its H to an inhibitor's H": 2.07}, "height_of_its_Hf_above_the_undisturbed_layer's_highest_heavy_atom_Å": 2.7, "bader_charge_of_the_bound_molecule_e": 0.02, "binding_energy_eV": {"r²SCAN+rVV10": -0.64, "rev-vdW-DF2": -0.56, "optB88-vdW": -0.86, "spread": "0.30 eV (47%)"}, "vibrations": "estimated", "desorption": {"log10_rate_constant_per_second": {"r²SCAN+rVV10": [12.9, "at once", "at once"], "rev-vdW-DF2": ["at once", "at once", "at once"], "optB88-vdW": [10.2, 11.9, 13.1]}}}, "notes_on_the_results": {"doubts": ["The search met a form of the layer that lies 0.59 eV below the one that it was given, and its energies count from that."]}}, "HfO₂": {"cell": "1.19 nm², with 153 atoms in the slab and its layer, 1×1 k-points and a cutoff of 540 eV", "not_searched": ["The clean face's reaction O–H* + HfCp(NMe₂)₃ → O–Hf(NMe₂)₃* + CpH wasn't searched here.", "The clean face's reaction HfCp(NMe₂)₃ → Hf(C₅H₅)(NMe₂)₂* + NMe₂* wasn't searched here."], "whole_molecule": {"held_by": "hydrogen bonding of its N to an inhibitor's H", "shortest_distances_Å": {"its N to an inhibitor's H": 1.71}, "height_of_its_Hf_above_the_undisturbed_layer's_highest_heavy_atom_Å": -0.9, "bader_charge_of_the_bound_molecule_e": 0.1, "binding_energy_eV": {"r²SCAN+rVV10": -1.22, "rev-vdW-DF2": -1.06, "optB88-vdW": -1.5, "HSE06-D3(BJ)": -1.31, "ωB97M-V": -1.33, "spread": "0.44 eV (36%)"}, "vibrations": "estimated", "desorption": {"log10_prefactor_per_second_at_250_C": 19.1, "log10_rate_constant_per_second": {"r²SCAN+rVV10": [6.0, 8.5, 10.2], "rev-vdW-DF2": [7.9, 10.0, 11.5], "optB88-vdW": [2.6, 5.8, 7.9], "HSE06-D3(BJ)": [4.8, 7.6, 9.4], "ωB97M-V": [4.6, 7.4, 9.3], "spread": [5.3, 4.2, 3.6]}}}}}, "comparison": {"about": "These are calculated steps on ideal slabs, and no forecast of whether or where a film grows, even where the methods agree. A rule that we built on such steps called 22 of 50 published cases of selective deposition rightly (44%), where always saying “no selectivity” gets 25. What follows comes from the same states as the rates above. The precursor's uptake is how often an empty site gains it for at least a second. Where the bound molecule stays that long, every collision is assumed to count, less any that a calculated saddle before that state turns back. Otherwise it's the collisions times the chance of its likeliest reaction that leaves its central atom there. It has a range where a product can fall back or carry that atom off, or where the whole molecule, if it ignored its neighbours, would fill most sites but leaves within a second, as the further step that uses that state up takes a second or no time. Where r²SCAN+rVV10 has a by-product leave within that second, its calculated exit is the further step, and gives no range. By our own criterion the inhibitor stays where a lone molecule takes the layer's form within 100 s at 100 Pa, and then can't return to the gas within a second. A form that loses an H to a metal, or an acidic one to a bare metallic nitride's N or a metal's adsorbed O (whose hop to the metal is assumed), stays instead unless it's over 0.2 eV uphill in free energy, with that H adsorbed or gone as H₂ at 0.1 Pa, and always where we lack the H's energy. The layer is then taken to be complete, unless heat removes one of its molecules, or takes one over the top of a scission on a metal (other than a β hydrogen's), within a second, which may only thin it, and the precursor then has no rate. Nor has it where a form that wouldn't last crosses such a top, or loses one of two fragments other than H, sooner than it returns to the gas. Otherwise, where no form stays the surface is taken to be clean, though a few molecules may still break there, and where only another form does, whose layer wasn't calculated, the precursor has no rate. A layer is full by our own cut-off on what a further molecule gains, and a missing molecule's site is as it was before the inhibitor came. Further bonds, cross-links and reactions of a molecule's leftover ligands are left out, and only a few sorts of loss were searched. A form that has given off a by-product is assumed not to return, though on a hydroxylated oxide it might, by taking a neighbouring OH's proton.", "the_inhibitor's_fate": {"Ru(0001)": {"note": "These leave out a possible way of decomposing, which wasn't searched.", "rev-vdW-DF2": ["stays", "stays", "thins or decomposes"], "optB88-vdW": ["stays", "stays", "thins or decomposes"]}, "HfO₂": {"r²SCAN+rVV10": ["stays", "stays", "stays"], "rev-vdW-DF2": ["stays", "stays", "stays"], "optB88-vdW": ["stays", "stays", "stays"], "HSE06-D3(BJ)": ["stays", "stays", "stays"], "ωB97M-V": ["stays", "stays", "stays"]}}, "log10_of_the_precursor's_uptake_on_Ru(0001)_over_that_on_HfO₂": {"without the inhibitor": {"r²SCAN+rVV10": [0.0, 0.0, 0.0], "rev-vdW-DF2": [0.0, 0.0, 0.3], "optB88-vdW": [0.0, 0.0, 0.0], "spread": [0.0, 0.0, 0.3]}}, "at_250_C": {"the inhibitor": "By r²SCAN+rVV10, on Ru(0001) the inhibitor stays, and on HfO₂ it stays. On Ru(0001) the layer may decompose far sooner than calculated, by a scission that wasn't searched. On HfO₂ one more molecule would still lower the free energy, by up to 0.8 eV, so a real layer may be denser, and may block better. The film's own surface is like HfO₂, so in this model further doses of the inhibitor would fare on the film as they do there.", "without the inhibitor": "By r²SCAN+rVV10, on Ru(0001) the precursor binds by 3.5 eV and stays, and is assumed to be taken up at every collision, which is an upper limit, as any barrier on its way in is left out. On HfO₂ the precursor is taken up by reacting (O–H* + HfCp(NMe₂)₃ → O–Hf(C₅H₅)(NMe₂)₂* + HNMe₂), at about 10^4 s⁻¹. Its calculated uptake is within tenfold on the two by all 3 methods. It's over 1 s⁻¹ on both by all 3 methods."}}, "run_times": {"about": "Measured hours of all the calculations that this pair draws on, most of which other records share. A card is a GPU.", "programs": ["dft", "dft", "PET-MAD-S 1.6.0", "dft-python", "simple-dftd3 1.7"], "r²SCAN+rVV10": {"core_hours": 2895.95, "card_hours": 0.13}, "rev-vdW-DF2": {"core_hours": 318.16}, "optB88-vdW": {"core_hours": 415.43}, "HSE06-D3(BJ)": {"core_hours": 3.02, "card_hours": 0.38}, "ωB97M-V": {"core_hours": 103.82, "card_hours": 0.79}, "searches, and other runs": {"core_hours": 1523.17, "card_hours": 0.39}}}